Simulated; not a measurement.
{"formula": "Mg3Zr2NbN6", "space_group": "C2/m", "property": "plasma frequency and Fermi velocity", "method": {"name": "r²SCAN", "program": "The DFT code and BoltzTraP2 26.3.1", "known_error": "In our tests on 28 metals, its plasma frequencies missed the measured ones by 13% in the median and were mostly too high, most of all in the magnets Fe and FeSn, at 1.7 and 2.6 times the measured."}, "notes": ["BoltzTraP2 interpolated the bands from 457 irreducible k-points. The sums over the Fermi surface are at 300 K, without spin–orbit coupling. The plasma frequency is Drude's, unscreened. All electrons are taken to have one mean free path λ, which isn't calculated. Correlations that make electrons heavier are left out."], "values": {"plasma_frequency_eV": 3.09, "rms_fermi_velocity_1e5_m_per_s": 4.87, "resistivity_times_mean_free_path_1e-16_ohm_m2": 26.1, "lowest_plasma_frequency_eV": 2.25, "highest_plasma_frequency_eV": 3.95, "resistivity_times_mean_free_path_along_best_axis_1e-16_ohm_m2": 16.8, "resistivity_times_mean_free_path_along_worst_axis_1e-16_ohm_m2": 46.0}, "structure": {"cell": {"a": 13.726, "b": 3.157, "c": 6.302, "beta": 102.81}, "sites": [["Mg", "2a", 0, 0, 0], ["Mg", "4i", 0.3347, 0, 0.6683], ["Zr", "4i", 0.3344, 0, 0.1682], ["Nb", "2c", 0, 0, 0.5], ["N", "4i", 0.1609, 0, 0.5813], ["N", "4i", 0.1677, 0, 0.0783], ["N", "4i", 0.4996, 0, 0.2608]], "relaxed_in": "r²SCAN", "starting_structure": "a calculated one from the Alexandria database"}, "ground_state": {"method": "r²SCAN", "program": "dft", "energy_above_hull_meV_per_atom": 52, "magnetic_order": "none"}, "notes_on_the_results": {"notes": ["The plasma frequency is 3.95 eV along b, 2.83 at 31° from [101] and 2.25 at 11° from [10−1], with a root mean square of 3.09. On their own k-mesh, these sums have 0.17 states per eV and atom at the Fermi level.", "The resistivity times λ is 16.8 × 10⁻¹⁶ Ω m² along b, 29.9 at 30° from [101] and 46.0 at 11° from [10−1], with a harmonic mean of 26.1.", "The remaining notes are on the crystal's structure and ground state.", "The ground state's Fermi level lies about 1.0 eV above a gap of about 0.8 eV, with 1 electron between them for every 12 atoms."]}, "run_times": {"this_property": ["r²SCAN single point with band energies, 3 runs (12 atoms, 405 k-points): from 10 s (bands at 180 k-points) to 11 s (bands at 320 k-points) on 16 vCPUs (AMD EPYC), summing to 31 s.", "BoltzTraP2, band interpolation and Boltzmann transport, 2 runs (12 atoms, 2 bands): 3 s (180 irreducible k-points) and 3 s (457 irreducible k-points) on 4 vCPUs (AMD EPYC).", "Together these used 8.7 vCPU-minutes."]}}